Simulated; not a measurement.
{"formula": "Zr3MnRh2", "space_group": "P4/mmm", "property": "electric field gradients and quadrupole couplings", "method": {"name": "r²SCAN", "program": "dft", "known_error": "In our tests on 74 crystals, none a known magnet or with a U, 83 quadrupole couplings lay typically 10% from the measured ones, but small ones can be far off, and in four salts with nearly degenerate d orbitals Fe's Mössbauer splittings were mostly 1.6 to 3 times too large."}, "notes": ["The gradients are for atoms at rest. Vzz is the tensor's principal value of largest size. A coupling is the size of eQVzz/h, for the isotope's tabulated quadrupole moment Q (Stone, IAEA, INDC(NDS)-0833, 2021). A site's number counts its element's sites in the structure's order.", "The gradients are those of the magnetic state, whose order, uneven filling of the orbitals or slight distortion can give a site a gradient or an asymmetry that the structure's symmetry forbids. Where it makes a site's atoms differ, the largest is given. An NQR line leaves out the hyperfine field of that order, which would split it.", "The remaining notes are on the crystal's structure and ground state.", "r²SCAN can give a metal moments that are too large, or that the real one lacks, and can choose the wrong order."], "caution": "Some of these results are doubtful; see the notes after them.", "structure": {"cell": {"a": 3.269, "c": 10.107}, "sites": [["Zr", "1a", 0, 0, 0], ["Zr", "2g", 0, 0, 0.3269], ["Mn", "1d", 0.5, 0.5, 0.5], ["Rh", "2h", 0.5, 0.5, 0.1566]], "relaxed_in": "r²SCAN", "starting_structure": "a calculated one from the Alexandria database"}, "values": {"sites": {"Zr1": {"Vzz_1e21_V_per_m2": 0.93, "asymmetry": 0.0, "isotope": "91Zr", "quadrupole_coupling_size_MHz": 3.94, "highest_NQR_line_MHz": 1.18}, "Zr2": {"Vzz_1e21_V_per_m2": -0.95, "asymmetry": 0.0, "isotope": "91Zr", "quadrupole_coupling_size_MHz": 4.04, "highest_NQR_line_MHz": 1.21}, "Mn": {"Vzz_1e21_V_per_m2": 1.7, "asymmetry": 0.0, "Vzz_axis": "along c", "isotope": "55Mn", "quadrupole_coupling_size_MHz": 13.5, "highest_NQR_line_MHz": 4.06}, "Rh": {"Vzz_1e21_V_per_m2": -3.08, "asymmetry": 0.0}}}, "ground_state": {"method": "r²SCAN", "program": "dft", "energy_above_hull_meV_per_atom": 59, "magnetic_order": "antiferromagnetic"}, "notes_on_the_results": {"notes": ["By Löwdin's projections, Mn's d orbitals hold 5.66 electrons, and dxy + dx²−y² − (dxz + dyz)/2 − dz² is −0.07, with z along the axis of Vzz. These counts move charge from anions to cations, so they compare only between sites with like neighbours, and to about 0.03 electron. A positive imbalance makes Vzz more positive, but uneven p orbitals, which aren't counted, often outweigh it.", "At Zr1, Zr2 and Rh, a coarser mesh of k-points may change the gradient by up to a quarter, or by 0.04 × 10²¹ V/m² where it is small."]}, "run_times": {"this_property": ["r²SCAN single point with electric field gradients, 2 runs (12 atoms, spin-polarised): 18 s (484 k-points) and 34 s (900 k-points) on 16 vCPUs (AMD EPYC).", "r²SCAN single point (12 atoms, 484 k-points, spin-polarised): 24 s on 16 vCPUs (AMD EPYC).", "Together these used 20 vCPU-minutes."]}}